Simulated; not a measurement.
{"formula": "C9H9NO4", "space_group": "P-1", "property": "electric field gradients and quadrupole couplings", "method": {"name": "r²SCAN+rVV10", "program": "dft", "known_error": "In our tests on 74 crystals, 83 quadrupole couplings of various elements lay typically 10% from the measured ones, and within 25% four times in five, though small ones can be far off."}, "notes": ["The gradients are for atoms at rest. Vzz is the tensor's principal value of largest size. A coupling is the size of eQVzz/h, for the isotope's tabulated quadrupole moment Q (Stone, IAEA, INDC(NDS)-0833, 2021). A site's number counts its element's sites in the structure's order.", "Our tests had no ²H, and no ¹⁴N in a molecule. Where water or a CH₃, NH₃ or NH₄ group turns, a measured coupling is an average, and can be far smaller.", "The remaining notes are on the crystal's structure and ground state.", "In a crystal of molecules, the gap in r²SCAN+rVV10 was typically 35 to 45% narrower than by G₀W₀ in our tests."], "caution": "Some of these results are doubtful; see the notes after them.", "values": {"sites": {"C1": {"Vzz_1e21_V_per_m2": 0.94, "asymmetry": 0.69}, "C2": {"Vzz_1e21_V_per_m2": 2.2, "asymmetry": 0.55}, "C3": {"Vzz_1e21_V_per_m2": 3.11, "asymmetry": 0.18}, "C4": {"Vzz_1e21_V_per_m2": 1.08, "asymmetry": 0.45}, "C5": {"Vzz_1e21_V_per_m2": 2.62, "asymmetry": 0.29}, "C6": {"Vzz_1e21_V_per_m2": 2.84, "asymmetry": 0.09}, "C7": {"Vzz_1e21_V_per_m2": 4.03, "asymmetry": 0.78}, "C8": {"Vzz_1e21_V_per_m2": 2.92, "asymmetry": 0.95}, "C9": {"Vzz_1e21_V_per_m2": 3.02, "asymmetry": 0.33}, "H1": {"Vzz_1e21_V_per_m2": 2.66, "asymmetry": 0.04, "isotope": "2H", "quadrupole_coupling_size_MHz": 0.184, "highest_NQR_line_MHz": 0.14}, "H2": {"Vzz_1e21_V_per_m2": 2.79, "asymmetry": 0.05, "isotope": "2H", "quadrupole_coupling_size_MHz": 0.193, "highest_NQR_line_MHz": 0.147}, "H3": {"Vzz_1e21_V_per_m2": 2.77, "asymmetry": 0.04, "isotope": "2H", "quadrupole_coupling_size_MHz": 0.191, "highest_NQR_line_MHz": 0.145}, "H4": {"Vzz_1e21_V_per_m2": 2.91, "asymmetry": 0.07, "isotope": "2H", "quadrupole_coupling_size_MHz": 0.201, "highest_NQR_line_MHz": 0.154}, "H5": {"Vzz_1e21_V_per_m2": 2.91, "asymmetry": 0.06, "isotope": "2H", "quadrupole_coupling_size_MHz": 0.201, "highest_NQR_line_MHz": 0.154}, "H6": {"Vzz_1e21_V_per_m2": 2.85, "asymmetry": 0.06, "isotope": "2H", "quadrupole_coupling_size_MHz": 0.197, "highest_NQR_line_MHz": 0.151}, "H7": {"Vzz_1e21_V_per_m2": 2.74, "asymmetry": 0.03, "isotope": "2H", "quadrupole_coupling_size_MHz": 0.189, "highest_NQR_line_MHz": 0.143}, "H8": {"Vzz_1e21_V_per_m2": 2.18, "asymmetry": 0.18, "isotope": "2H", "quadrupole_coupling_size_MHz": 0.151, "highest_NQR_line_MHz": 0.12}, "H9": {"Vzz_1e21_V_per_m2": 2.83, "asymmetry": 0.07, "isotope": "2H", "quadrupole_coupling_size_MHz": 0.196, "highest_NQR_line_MHz": 0.15}, "O1": {"Vzz_1e21_V_per_m2": 12.2, "asymmetry": 0.19, "isotope": "17O", "quadrupole_coupling_size_MHz": 7.57, "highest_NQR_line_MHz": 2.26}, "O2": {"Vzz_1e21_V_per_m2": -22.3, "asymmetry": 0.64, "isotope": "17O", "quadrupole_coupling_size_MHz": 13.8, "highest_NQR_line_MHz": 3.87}, "O3": {"Vzz_1e21_V_per_m2": -13.3, "asymmetry": 0.32, "isotope": "17O", "quadrupole_coupling_size_MHz": 8.21, "highest_NQR_line_MHz": 2.42}, "O4": {"Vzz_1e21_V_per_m2": -22.3, "asymmetry": 0.61, "isotope": "17O", "quadrupole_coupling_size_MHz": 13.8, "highest_NQR_line_MHz": 3.9}, "N": {"Vzz_1e21_V_per_m2": -2.79, "asymmetry": 0.14, "Vzz_axis": "at 61° to its shortest bond (to O)", "isotope": "14N", "quadrupole_coupling_size_MHz": 1.38, "highest_NQR_line_MHz": 1.08}}}, "structure": {"cell": {"a": 6.945, "b": 8.096, "c": 8.408, "alpha": 75.65, "beta": 76.07, "gamma": 67.55}, "sites": [["C", "2i", 0.1073, 0.3609, 0.248], ["C", "2i", 0.183, 0.179, 0.3562], ["C", "2i", 0.1929, 0.1709, 0.5216], ["C", "2i", 0.2277, 0.0288, 0.1146], ["C", "2i", 0.2457, 0.0193, 0.291], ["C", "2i", 0.2558, 0.0065, 0.6288], ["C", "2i", 0.2836, 0.4193, 0.1372], ["C", "2i", 0.3085, 0.8571, 0.4031], ["C", "2i", 0.3101, 0.8468, 0.5701], ["H", "2i", 0.0025, 0.3652, 0.1671], ["H", "2i", 0.0144, 0.4653, 0.3238], ["H", "2i", 0.064, 0.1024, 0.0953], ["H", "2i", 0.1502, 0.2966, 0.5666], ["H", "2i", 0.2663, 0.0021, 0.7563], ["H", "2i", 0.2768, 0.8957, 0.0812], ["H", "2i", 0.3235, 0.1033, 0.0277], ["H", "2i", 0.3466, 0.6175, 0.9864], ["H", "2i", 0.3624, 0.7154, 0.6483], ["O", "2i", 0.2195, 0.5873, 0.0573], ["O", "2i", 0.3054, 0.5681, 0.4266], ["O", "2i", 0.4688, 0.319, 0.1228], ["O", "2i", 0.4733, 0.3429, 0.7726], ["N", "2i", 0.3844, 0.6827, 0.3474]], "relaxed_in": "r²SCAN+rVV10", "starting_structure": "a measured one from the Crystallography Open Database"}, "ground_state": {"method": "r²SCAN+rVV10", "program": "dft", "energy_above_hull_meV_per_atom": 322, "magnetic_order": "none"}, "notes_on_the_results": {"notes": ["By Löwdin's projections, N's p orbital along the axis of Vzz holds 1.13 electrons, and the two across it 1.05 each on average. These counts move charge from anions to cations, so they compare only between sites with like neighbours, and to about 0.03 electron. In our tests an imbalance of under 0.2 electron followed the gradient poorly.", "Where the asymmetry is near 1, Vzz's sign and axis say little.", "The remaining notes are on the crystal's structure and ground state.", "Its volume ends 8% smaller than in the measured structure from which it began. The calculation leaves out thermal and zero-point expansion."]}, "run_times": {"this_property": ["r²SCAN+rVV10 single point with electric field gradients (46 atoms, 100 k-points): 21 s on 16 vCPUs (Intel Xeon).", "r²SCAN+rVV10 single point (46 atoms, 100 k-points): 40 s on 16 vCPUs (Intel Xeon).", "Together these used 16 vCPU-minutes."]}}